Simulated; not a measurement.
{"series": "dissociative adsorption, as the crystal changes (reaction: GaCl₃(g) → GaCl₂* + Cl*; face: (110); cover of the other sites: none; site: two top atoms that face each other across a trough)", "what_changes": "the crystal", "about": "These values are gathered from the members' own records, and the series may have further members that aren't given here. A pair of members is compared in the methods that have both. The methods disagree on it if two put it in opposite orders, each by more than any stated margin, and it's otherwise too close to tell if one is within that margin. Signs are counted likewise. A percentage is null where the mean size is within the margin. Agreement between methods doesn't show that they're right.", "quantities": [{"quantity": "the adsorption energy, in eV", "methods_and_checks": ["Plane-wave PAW DFT on slabs in the DFT code, with no zero-point terms. A learned potential proposed the structures, r²SCAN+rVV10 converged them, and any other method is a single point on those. This sort of step missed our check against measurements. Against 3 measured activation energies of hydrides' and HCl's sticking on Si(001) and Ge(001), with zero-point terms added and the lowest of our mechanisms for each, r²SCAN+rVV10 was off by 0.33 eV on average (98% of their mean size), and too low in each. On the same structures the error was 0.26 eV (77%) in HSE06-D3(BJ), 0.21 eV (62%) in rev-vdW-DF2, 0.19 eV (57%) in RPBE. An apparent activation energy of sticking is only a rough measure of the saddle's energy from the gas. RPBE has no dispersion term, so can put a state that dispersion binds, as it does a large adsorbed molecule, far too high. The methods' agreement is therefore also counted without it."], "members": [{"member": "GaAs, at two top atoms that face each other across a trough (bare Ga and bare As)", "note": "Its own record lists a doubt.", "r²SCAN+rVV10": -2.27, "HSE06-D3(BJ)": -2.49, "rev-vdW-DF2": -2.0, "RPBE": -0.97}, {"member": "InP, at two top atoms that face each other across a trough (bare In and bare P)", "note": "Its own record lists a doubt. In its lowest product a fragment is also bonded to a further atom of the surface, and other members may have missed such a form. Its reaction energy is for the product in which GaCl₂ goes to the In atom and Cl to the P atom, and its other values are for a path on which GaCl₂ goes to the P atom and Cl to the In atom.", "r²SCAN+rVV10": -2.54, "HSE06-D3(BJ)": -2.71, "rev-vdW-DF2": -2.25, "RPBE": -1.28, "ωB97M-V": -2.54}], "agreement": {"margin": 0.03, "all methods but RPBE": {"on_each_member's_sign": {"agree": 2, "disagree": 0}, "on_each_pair's_order": {"agree": 1, "disagree": 0}}, "all methods": {"on_each_member's_sign": {"agree": 2, "disagree": 0}, "on_each_pair's_order": {"agree": 1, "disagree": 0}}, "HSE06-D3(BJ) against r²SCAN+rVV10": {"on_each_member's_sign": {"agree": 2, "disagree": 0}, "on_each_pair's_order": {"agree": 1, "disagree": 0}, "mean_difference": -0.195, "mean_absolute_difference_as_percent_of_the_mean_size": 8.1, "mean_absolute_difference_in_changes_between_members_as_percent_of_their_mean_size": 18.5}, "rev-vdW-DF2 against r²SCAN+rVV10": {"on_each_member's_sign": {"agree": 2, "disagree": 0}, "on_each_pair's_order": {"agree": 1, "disagree": 0}, "mean_difference": 0.28, "mean_absolute_difference_as_percent_of_the_mean_size": 11.6, "mean_absolute_difference_in_changes_between_members_as_percent_of_their_mean_size": 7.4}, "RPBE against r²SCAN+rVV10": {"on_each_member's_sign": {"agree": 2, "disagree": 0}, "on_each_pair's_order": {"agree": 1, "disagree": 0}, "mean_difference": 1.28, "mean_absolute_difference_as_percent_of_the_mean_size": 53.2, "mean_absolute_difference_in_changes_between_members_as_percent_of_their_mean_size": 14.8}}}]}